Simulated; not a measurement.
{"material": "amorphous SiO₂/largely crystalline HfO₂ with an oxide layer of 75% Tc and 25% Ba", "family": "dipole layers between amorphous silica and largely crystalline hafnia", "design": {"dopant": "Tc", "codopant": "Ba", "share": 25}, "added_cations_1e14_per_cm2": {"Ba": 1.81, "Tc": 5.44}, "method": "Learned potentials made this structure. NEP89 quenched the two films, and PET-MAD relaxed them, and then, with every mass set to 25 u, melted the middle of the stack at 5000 K, held it at 3200 K for 4.5 ps, cooled it to 1400 K in 9 ps and then to 100 K, and relaxed it. r²SCAN at 500 eV (PAW, Γ point, dipole correction) then relaxed it for up to 12 steps, towards 0.12 eV/Å. Atoms tagged 0 stayed where the potentials put them, and those tagged 2 moved as one body. The undoped stacks' and crystalline oxides' values were calculated beforehand in the DFT code, with the same PAW files. A threshold shift is the vacuum step of a blank, which is the same stack with a layer of HfO₂, less this stack's. In trials with Tc alone, no chain of bonds joined the silica to the hafnia in 8 of 11 cells. The shift of such a cell is that of two separate faces with the oxide between them, and not of a bonded gate stack.", "check_against_measurements": "This method missed its check: for six elements, differences between mean shifts were 0.32 V off, where 0.25 was allowed and predicting no change gives 0.44. That supports a large change's direction, and not its size. The other quantities are unchecked. No measured shift was compared for Ba. No measured shift was compared for Tc.", "limits": "There is no silicon channel, gate metal or fixed charge, and the layer was put at the interface by hand. The potentials have no explicit long-range electrostatics. PET-MAD's energies favour large dipoles more than r²SCAN's do, so it probably exaggerates differences between layers. The slab's free faces can set its gap. The melt's height is fixed by an assumed volume for each oxide, which the added thickness mostly repeats.", "note": "This is one small glass. Its step scatters from glass to glass by 0.6 to 1.2 V, depending on the layer, so only the mean of many is a prediction. A state's shares are as the DFT code divides it among the atoms, and another division would give other shares.", "zero_of_the_shifts": "The blank only adds HfO₂ to HfO₂, which should shift nothing, yet its vacuum step lies 0.26 ± 0.05 V from that of the stack with no layer, for an unknown cause. So the zero of these shifts is unsure by about that much, and those from the blank were mostly more negative than the measured ones.", "r2SCAN": {"vacuum_step_hafnia_less_silica_eV": 0.692, "slab_gap_eV": 0.572, "highest_filled_state_shares": {"O": 0.94, "Si": 0.0, "Hf": 0.06, "Tc": 0.0, "Ba": 0.0}, "lowest_empty_state_shares": {"O": 0.5, "Si": 0.01, "Hf": 0.0, "Tc": 0.49, "Ba": 0.0}, "threshold_shift_V": -2.03, "largest_force_left_eV_per_angstrom": 0.112, "dopants": {"Ba": {"effective_coordination_number": 5.9, "oxygen_bond_angstrom": 2.781, "share_of_its_oxygens_on_Si": 0.55, "share_of_its_oxygens_on_Hf": 0.0}, "Tc": {"effective_coordination_number": 3.94, "oxygen_bond_angstrom": 1.716, "share_of_its_oxygens_on_Si": 0.12, "share_of_its_oxygens_on_Hf": 0.32}}, "Si_O_Si_bridges": 45, "oxygens_on_one_Si": 6, "O_O_bonds": 0}, "structure_from_the_learned_potentials": {"cell_angstrom": [10.5, 10.5, 32.0], "elements": "O Si O O O O Si O O O Si O O O Si O O Si O Si O Si O O O Si O Si Si O Si Si O O O O Si O O O O O Si O O O O O Si Si Si Si O O O O O O O O Si O O Si Si Si O O Si O Si O Hf O O O Hf Hf Hf O O O Hf Hf O O O Hf Hf O O Hf O O O O Hf O O Hf Hf Hf O O O O O O Hf O Hf O O O O O Hf O Hf Hf O Hf O Hf O O O O O O Hf O Hf O O O O O Hf Hf O O O O O O O O O O O O O O O Tc O O O O Tc Tc O O Tc Ba O Ba Tc O O O Tc O O", "tags": "1010111101100101101110101000101111011100001000010010101001000001011011002222222111221221121211111221122211222111212121212121212122112212121112111111111111111111111111111111111", "positions_angstrom": [[8.17, 1.551, 13.747], [9.276, 6.598, 8.879], [1.726, 9.999, 10.732], [2.996, 5.014, 5.162], [10.042, 0.23, 12.376], [8.978, 7.366, 12.722], [8.73, 2.734, 14.701], [1.096, 8.44, 15.221], [1.563, 6.036, 6.893], [9.101, 6.321, 10.446], [0.117, 10.228, 10.915], [9.256, 2.443, 7.446], [2.486, 1.594, 8.886], [7.769, 9.478, 13.367], [8.118, 1.306, 7.335], [6.203, 7.866, 11.967], [0.909, 6.838, 11.988], [5.619, 5.34, 8.433], [3.528, 1.212, 11.145], [2.844, 0.377, 9.932], [10.353, 2.833, 14.352], [3.418, 9.474, 7.416], [6.368, 2.864, 10.65], [8.483, 7.932, 8.361], [3.906, 3.706, 11.558], [4.455, 5.193, 5.865], [5.246, 6.572, 5.502], [1.819, 4.564, 6.229], [8.41, 0.322, 12.732], [4.248, 5.209, 7.523], [2.762, 2.541, 11.732], [0.121, 2.565, 9.957], [4.299, 2.484, 14.923], [9.025, 2.899, 10.294], [0.328, 7.123, 8.825], [2.841, 9.443, 13.37], [7.425, 7.892, 12.969], [1.305, 2.842, 11.044], [0.644, 3.569, 8.734], [4.739, 2.2, 7.579], [10.146, 8.079, 6.451], [4.772, 8.794, 6.84], [9.988, 7.317, 11.449], [6.522, 4.073, 7.914], [7.016, 1.912, 6.302], [3.622, 9.763, 9.019], [6.17, 6.789, 7.961], [7.736, 0.73, 11.298], [5.922, 2.996, 6.823], [5.887, 7.631, 6.587], [7.653, 1.946, 10.231], [8.675, 8.676, 6.935], [2.281, 2.293, 13.239], [8.685, 10.321, 6.984], [10.417, 0.924, 9.801], [0.257, 4.085, 6.126], [2.465, 3.141, 6.751], [7.101, 6.703, 14.114], [2.119, 8.528, 7.269], [7.323, 1.287, 8.75], [10.026, 3.853, 7.58], [3.101, 0.407, 6.683], [5.366, 3.873, 5.563], [6.846, 5.114, 13.928], [0.922, 7.451, 7.332], [1.4, 2.391, 14.594], [6.15, 4.79, 12.473], [9.201, 5.213, 7.98], [5.472, 4.073, 11.201], [5.329, 5.239, 10.026], [3.167, 1.871, 7.431], [7.318, 8.254, 6.097], [9.668, 2.508, 25.308], [8.313, 9.512, 26.769], [3.062, 6.008, 26.779], [8.313, 6.007, 26.77], [9.681, 6.007, 25.302], [7.011, 4.255, 26.408], [9.68, 9.509, 25.3], [6.564, 7.522, 21.608], [6.903, 9.538, 22.982], [8.028, 7.117, 18.424], [1.766, 7.757, 26.409], [7.018, 7.758, 26.4], [6.63, 4.76, 21.794], [8.254, 0.772, 24.819], [5.863, 2.51, 26.837], [0.236, 9.538, 21.602], [8.123, 7.918, 22.771], [3.004, 4.25, 24.828], [1.615, 5.94, 22.617], [1.758, 0.76, 26.416], [9.59, 4.385, 21.253], [4.235, 9.281, 23.132], [8.016, 0.653, 18.378], [2.006, 3.542, 15.514], [5.41, 9.312, 21.55], [0.61, 2.508, 26.838], [5.533, 4.255, 25.024], [5.603, 2.795, 21.335], [2.946, 4.17, 22.697], [4.428, 6.008, 25.306], [0.285, 4.255, 25.026], [5.873, 6.013, 26.828], [1.268, 0.688, 20.488], [9.489, 2.487, 23.074], [3.017, 7.76, 24.824], [5.532, 0.762, 25.024], [4.416, 2.509, 25.315], [9.319, 0.662, 21.238], [10.385, 2.468, 21.091], [4.181, 6.014, 23.154], [5.874, 9.506, 26.83], [8.213, 4.22, 14.137], [5.543, 7.76, 25.012], [6.812, 2.89, 19.702], [7.011, 0.761, 26.407], [7.006, 2.556, 22.828], [4.428, 9.51, 25.308], [8.152, 2.743, 18.253], [3.054, 2.511, 26.797], [2.723, 7.854, 22.68], [8.255, 4.249, 24.82], [8.262, 4.184, 22.755], [0.621, 6.011, 26.833], [2.467, 0.739, 17.947], [3.062, 9.511, 26.78], [4.304, 2.735, 23.088], [0.284, 0.762, 25.025], [3.003, 0.772, 24.829], [5.149, 6.068, 21.311], [9.196, 6.091, 23.118], [1.76, 4.255, 26.415], [8.305, 2.51, 26.788], [1.877, 3.612, 18.354], [0.295, 7.759, 25.015], [4.117, 4.356, 21.04], [8.268, 7.76, 24.815], [7.896, 0.769, 22.696], [0.11, 6.254, 21.355], [9.391, 9.532, 23.194], [0.62, 9.505, 26.831], [5.806, 4.626, 15.049], [3.749, 9.941, 20.043], [1.42, 0.826, 15.154], [5.282, 0.739, 17.794], [8.373, 2.445, 16.218], [1.576, 3.144, 21.755], [5.946, 6.861, 16.659], [5.552, 6.038, 19.265], [6.212, 9.13, 19.376], [6.841, 9.34, 16.631], [9.838, 2.752, 19.182], [1.342, 7.919, 21.013], [1.527, 9.447, 22.999], [0.933, 4.934, 17.918], [3.351, 5.292, 14.198], [7.337, 4.586, 17.562], [10.063, 4.552, 16.953], [6.07, 0.752, 21.362], [2.209, 9.693, 14.931], [6.715, 6.164, 17.97], [3.482, 9.506, 15.992], [1.813, 6.034, 16.96], [4.033, 4.106, 15.33], [3.827, 7.327, 11.785], [9.926, 8.8, 10.708], [0.498, 5.777, 14.385], [2.829, 0.794, 19.579], [4.028, 7.725, 21.112], [9.389, 7.916, 21.215], [0.456, 5.78, 19.391], [6.58, 10.194, 18.047], [3.834, 2.109, 19.978], [4.059, 4.391, 16.984]]}, "structure_after_r2SCAN": {"cell_angstrom": [10.5, 10.5, 32.0], "elements": "O Si O O O O Si O O O Si O O O Si O O Si O Si O Si O O O Si O Si Si O Si Si O O O O Si O O O O O Si O O O O O Si Si Si Si O O O O O O O O Si O O Si Si Si O O Si O Si O Hf O O O Hf Hf Hf O O O Hf Hf O O O Hf Hf O O Hf O O O O Hf O O Hf Hf Hf O O O O O O Hf O Hf O O O O O Hf O Hf Hf O Hf O Hf O O O O O O Hf O Hf O O O O O Hf Hf O O O O O O O O O O O O O O O Tc O O O O Tc Tc O O Tc Ba O Ba Tc O O O Tc O O", "tags": "1010111101100101101110101000101111011100001000010010101001000001011011002222222111221221121211111221122211222111212121212121212122112212121112111111111111111111111111111111111", "positions_angstrom": [[8.25, 1.711, 13.761], [9.276, 6.598, 8.879], [1.736, 10.058, 10.77], [2.996, 5.014, 5.162], [10.064, 0.317, 12.362], [9.014, 7.504, 12.699], [8.743, 3.007, 14.616], [0.696, 8.831, 15.204], [1.563, 6.036, 6.893], [9.114, 6.366, 10.453], [0.126, 10.285, 10.916], [9.256, 2.443, 7.446], [2.486, 1.594, 8.886], [7.82, 9.618, 13.393], [8.118, 1.306, 7.335], [6.284, 8.06, 11.887], [0.933, 6.95, 11.951], [5.619, 5.34, 8.433], [3.551, 1.238, 11.143], [2.864, 0.387, 9.94], [10.368, 3.103, 14.288], [3.418, 9.474, 7.416], [6.387, 2.938, 10.663], [8.483, 7.932, 8.361], [3.905, 3.73, 11.542], [4.455, 5.193, 5.865], [5.246, 6.572, 5.502], [1.819, 4.564, 6.229], [8.448, 0.463, 12.761], [4.248, 5.209, 7.523], [2.775, 2.563, 11.73], [0.122, 2.579, 9.959], [4.298, 2.754, 14.956], [9.028, 2.93, 10.27], [0.328, 7.123, 8.825], [2.922, 9.582, 13.794], [7.472, 8.062, 12.923], [1.314, 2.84, 11.035], [0.644, 3.569, 8.734], [4.739, 2.2, 7.579], [10.146, 8.079, 6.451], [4.772, 8.794, 6.84], [10.007, 7.401, 11.418], [6.522, 4.073, 7.914], [7.016, 1.912, 6.302], [3.622, 9.763, 9.019], [6.17, 6.789, 7.961], [7.744, 0.815, 11.326], [5.922, 2.996, 6.823], [5.887, 7.631, 6.587], [7.647, 1.992, 10.228], [8.675, 8.676, 6.935], [2.302, 2.375, 13.245], [8.685, 10.321, 6.984], [10.42, 0.949, 9.772], [0.257, 4.085, 6.126], [2.465, 3.141, 6.751], [7.076, 6.878, 14.039], [2.119, 8.528, 7.269], [7.323, 1.287, 8.75], [10.026, 3.853, 7.58], [3.101, 0.407, 6.683], [5.366, 3.873, 5.563], [6.84, 5.29, 13.856], [0.922, 7.451, 7.332], [1.402, 2.649, 14.564], [6.058, 4.945, 12.445], [9.201, 5.213, 7.98], [5.455, 4.133, 11.194], [5.318, 5.266, 10.006], [3.167, 1.871, 7.431], [7.318, 8.254, 6.097], [9.479, 3.474, 25.146], [8.124, 10.478, 26.607], [2.873, 6.974, 26.616], [8.124, 6.973, 26.608], [9.492, 6.973, 25.139], [6.822, 5.221, 26.245], [9.491, 10.475, 25.138], [6.375, 8.457, 21.493], [6.729, 10.494, 22.822], [7.845, 8.07, 17.894], [1.577, 8.723, 26.246], [6.829, 8.724, 26.238], [6.442, 5.692, 21.625], [8.065, 1.738, 24.656], [5.674, 3.476, 26.674], [0.047, 10.476, 21.413], [7.952, 8.874, 22.616], [2.815, 5.216, 24.665], [1.432, 6.892, 22.464], [1.569, 1.726, 26.253], [9.41, 5.337, 21.084], [4.039, 10.235, 22.958], [7.84, 1.427, 18.306], [2.022, 3.872, 15.376], [5.234, 10.258, 21.419], [0.421, 3.474, 26.676], [5.344, 5.222, 24.861], [5.427, 3.738, 21.205], [2.785, 5.141, 22.537], [4.239, 6.974, 25.144], [0.096, 5.221, 24.863], [5.684, 6.979, 26.666], [1.104, 1.642, 20.316], [9.311, 3.454, 22.914], [2.828, 8.726, 24.662], [5.343, 1.728, 24.862], [4.227, 3.475, 25.153], [9.147, 1.619, 21.075], [10.217, 3.425, 20.981], [4.017, 6.969, 22.968], [5.685, 10.472, 26.668], [8.216, 4.42, 13.906], [5.354, 8.726, 24.85], [6.686, 3.776, 19.554], [6.822, 1.727, 26.245], [6.838, 3.501, 22.669], [4.239, 10.476, 25.146], [8.008, 3.536, 18.147], [2.865, 3.477, 26.634], [2.536, 8.81, 22.503], [8.066, 5.215, 24.657], [8.076, 5.145, 22.595], [0.432, 6.978, 26.67], [2.359, 1.68, 17.789], [2.873, 10.477, 26.618], [4.132, 3.703, 22.914], [0.095, 1.728, 24.862], [2.814, 1.738, 24.667], [4.973, 7.016, 21.131], [9.027, 7.046, 22.949], [1.571, 5.221, 26.252], [8.116, 3.476, 26.625], [1.742, 4.351, 18.387], [0.106, 8.725, 24.853], [3.932, 5.316, 20.854], [8.079, 8.726, 24.652], [7.726, 1.715, 22.545], [-0.07, 7.194, 21.212], [9.215, 10.488, 23.019], [0.431, 10.471, 26.669], [5.843, 4.838, 15.033], [3.555, 10.875, 19.912], [1.35, 1.127, 15.241], [5.133, 1.695, 17.723], [8.325, 2.981, 16.132], [1.414, 4.097, 21.601], [5.642, 7.458, 16.361], [5.557, 6.916, 19.062], [5.963, 9.979, 19.222], [6.538, 10.21, 16.484], [9.688, 3.682, 19.045], [1.152, 8.843, 20.828], [1.349, 10.406, 22.789], [0.834, 5.66, 17.86], [3.435, 5.615, 14.174], [7.297, 5.406, 17.372], [10.029, 5.252, 16.805], [5.884, 1.691, 21.192], [1.991, 9.923, 15.18], [6.583, 6.979, 17.666], [2.938, 9.65, 16.523], [1.811, 6.61, 16.832], [4.047, 4.384, 15.32], [3.928, 7.399, 12.176], [9.927, 8.872, 10.66], [0.451, 6.061, 14.399], [2.672, 1.74, 19.433], [3.847, 8.664, 20.925], [9.2, 8.847, 21.039], [0.345, 6.66, 19.212], [6.362, 11.056, 17.924], [3.675, 3.037, 19.878], [4.011, 4.698, 16.96]]}, "run_times": ["melt and quench of 2 cells with the learned potential PET-MAD, 64 runs (175 atoms): 2,248 to 10,662 s each on 4 vCPUs (AMD EPYC, Intel Xeon).", "r²SCAN relaxation, 127 runs (175 atoms): 218 to 2,602 s each on 16 vCPUs (AMD EPYC, Intel Xeon).", "HSE06 single point, 2 runs (175 atoms): 895 to 1,028 s each on 16 vCPUs (AMD EPYC)."]}